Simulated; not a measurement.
{"formula": "Pd3Au2Zn2", "space_group": "R-3m", "property": "electric field gradients and quadrupole couplings", "method": {"name": "r²SCAN", "program": "our DFT code", "known_error": "These runs use's own PAW data, which differ from the ground state's."}, "notes": ["The gradients are for atoms at rest. Vzz is the tensor's principal value of largest size. A coupling is the size of eQVzz/h, for the isotope's tabulated quadrupole moment Q (Stone, IAEA, INDC(NDS)-0833, 2021). A site's number counts its element's sites in the structure's order.", "Spin–orbit coupling is left out, which can move the gradients at and beside Au. In our tests it moved some heavy elements' by next to nothing, and Bi's in Bi₂Se₃ by over half."], "caution": "Some of these results are doubtful; see the notes after them.", "structure": {"cell": {"a": 4.308, "c": 21.086}, "sites": [["Pd", "3a", 0, 0, 0], ["Pd", "6c", 0, 0, 0.2629], ["Au", "6c", 0, 0, 0.1318], ["Zn", "6c", 0, 0, 0.3866]], "relaxed_in": "r²SCAN", "starting_structure": "a calculated one from the Alexandria database"}, "values": {"sites": {"Pd1": {"Vzz_1e21_V_per_m2": -2.33, "asymmetry": 0.01, "isotope": "105Pd", "quadrupole_coupling_size_MHz": 37.1, "highest_NQR_line_MHz": 11.1}, "Pd2": {"Vzz_1e21_V_per_m2": null}, "Au": {"Vzz_1e21_V_per_m2": -7.77, "asymmetry": 0.01, "Vzz_axis": "along c (towards a neighbouring Pd)", "isotope": "197Au", "quadrupole_coupling_size_MHz": 103, "highest_NQR_line_MHz": 51.4}, "Zn": {"Vzz_1e21_V_per_m2": 4.17, "asymmetry": 0.0, "isotope": "67Zn", "quadrupole_coupling_size_MHz": 12.3, "highest_NQR_line_MHz": 3.69}}}, "ground_state": {"method": "r²SCAN", "program": "our DFT code", "energy_above_hull_meV_per_atom": 85, "magnetic_order": "none"}, "notes_on_the_results": {"notes": ["In 10²¹ V/m², Vzz comes out as +1.25 (asymmetry 0.01) at Pd2. That isn't given as a value, since it changes much with the k-points.", "At Au, a coarser mesh of k-points changes the gradient by 8%.", "By Löwdin's projections in our DFT code, Au's d orbitals hold 9.79 electrons, and dxy + dx²−y² − (dxz + dyz)/2 − dz² is +0.03, with z along the axis of Vzz. These counts move charge from anions to cations, so they compare only between sites with like neighbours, and to about 0.03 electron. A positive imbalance makes Vzz more positive, but uneven p orbitals, which aren't counted, often outweigh it.", "The gradient at Pd1 is what is left of large parts that cancel. In our repeats of gradients over 0.3 × 10²¹ V/m² that passed our other checks, our DFT code's and VASP's sizes differed by over a quarter at 3 of 36 sites of Pd.", "The gradient at Au is less sure than the known error says. Those of linear gold(I) were 11 to 38% too small, and those of square-planar gold(III) up to 1.9 mm/s off, most of all where the measured one is near zero.", "At Pd1 and Zn, a coarser mesh of k-points may change the gradient by up to a quarter, or by 0.04 × 10²¹ V/m² where it is small.", "The remaining notes are on the crystal's structure and ground state.", "The crystal's relaxation moved far from the starting structure.", "The crystal's relaxation began in space group C2/m with 7 atoms in the primitive cell, and ended within 0.03 Å of the higher symmetry of space group R-3m."]}, "run_times": {"this_property": ["Our DFT code, r²SCAN single point with electric field gradients (7 atoms, 3,610 k-points): 60 s on 16 vCPUs (Intel Xeon).", "Our DFT code, r²SCAN single point with electric field gradients on a coarser k-mesh as a check (7 atoms, 1,728 k-points): 1.9 min on 4 vCPUs (Intel Xeon).", "Our DFT code, r²SCAN single point (7 atoms, 800 k-points): 21 s on 16 vCPUs (Intel Xeon).", "Together these used 29 vCPU-minutes."]}}